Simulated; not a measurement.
{"formula": "Rb2PrCl5", "space_group": "Pnma", "property": "effective masses", "method": {"name": "r²SCAN+rVV10 without spin–orbit coupling or phonons, as the bare bands' conductivity masses, averaged over each edge's carriers at 300 K", "program": "Our DFT code and BoltzTraP2 26.3.1"}, "notes": ["A carrier's mass is the harmonic mean over directions.", "The distance to the next band is the least at one k-point, among the states within 0.1 eV of the edge.", "Real 4f levels, which are left out, can lie within the gap, and then take the place of a band edge.", "Coordinates of k are in the reciprocal axes of the conventional cell.", "The remaining notes are on the crystal's structure and ground state.", "Pr is calculated as trivalent, with its 4f electrons held in the core, so their moment and levels are left out. Its PAW file is pslibrary's, regenerated with an added f projector that was set by agreement with VASP.", "The gap in r²SCAN+rVV10 is usually too narrow, but the 4f levels that are left out, above all Pr's and Tb's, can really lie inside a wide gap, and make the real one narrower still."], "caution": "Some of these results are doubtful; see the notes after them.", "values": {"electron_mass_mₑ": 3.9, "electron_masses_by_direction_mₑ": {"along a": 2.2, "along b": 4.0, "along c": 16}, "electron_density_of_states_mass_mₑ": 5.8, "effective_density_of_conduction_states_at_300_K_per_cm3": 3.5e+20, "conduction_bottom_at": "near k = (0, 0, 0.24)", "distance_to_the_next_conduction_band_eV": 0.0, "hole_mass_mₑ": 11, "hole_masses_by_direction_mₑ": {"along a": 7.1, "along b": 12, "along c": 24}, "hole_density_of_states_mass_mₑ": 13, "effective_density_of_valence_states_at_300_K_per_cm3": 1.1e+21, "valence_top_at": "Γ", "distance_to_the_next_valence_band_eV": 0.0}, "structure": {"cell": {"a": 12.927, "b": 8.947, "c": 8.111}, "sites": [["Rb", "8d", 0.1705, 0.0076, 0.0613], ["Pr", "4c", 0.0065, 0.25, 0.5749], ["Cl", "4c", 0.0081, 0.25, 0.9198], ["Cl", "4c", 0.183, 0.25, 0.3796], ["Cl", "4c", 0.2962, 0.25, 0.8438], ["Cl", "8d", 0.0723, 0.5438, 0.6686]], "relaxed_in": "r²SCAN+rVV10", "starting_structure": "a calculated one from the Materials Project"}, "ground_state": {"method": "r²SCAN+rVV10", "program": "our DFT code", "energy_above_hull_meV_per_atom": 0, "magnetic_order_without_4f_moments": "none"}, "notes_on_the_results": {"notes": ["The conduction band comes within 0.02 eV of its bottom at Γ too."], "on_the_method": {"known_error": "We have no test on bands as narrow as its electrons' and holes', whose masses depend strongly on the functional, and whose real carriers often hop as small polarons."}}, "run_times": {"this_property": ["Our DFT code, r²SCAN+rVV10 single point with band energies, 6 runs (32 atoms, 12 k-points): from 14 s (bands at 20 k-points) to 1.8 min (bands at 320 k-points) on 16 vCPUs (AMD EPYC), summing to 6.2 min.", "Our DFT code, r²SCAN+rVV10 single point with band energies (32 atoms, 12 k-points, bands at 1 k-point): 34 s on 4 vCPUs (AMD EPYC).", "BoltzTraP2, band interpolation and Boltzmann transport (32 atoms, 26 bands, 331 irreducible k-points): 12 s on 4 vCPUs (Intel Xeon).", "Together these used 1.7 vCPU-hours."]}}